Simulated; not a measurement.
{"what": "Modifying a surface, as before an etch: 2 N replaced by 3 O, on bare β-Si₃N₄(10-10)", "coverage": "6 exchanges in the cell, which is 4.5 per nm², or 1 for each (1×1) cell of the unreconstructed face", "series": "The coverage changes, through 1, 2, 3, 4, 6 and 8 in the cell.", "method": "Plane-wave PAW DFT in our DFT code, with a smooth cutoff centred on 570 eV, a Γ-centred 2×2 mesh, a dipole correction, and Gaussian smearing of 0.02 eV, extrapolated to zero. Slabs and gases were relaxed in r²SCAN+rVV10. RPBE, rev-vdW-DF2 and HSE06 are single points on the r²SCAN+rVV10 structures and lattice, and of those only rev-vdW-DF2 has dispersion. The cell keeps the untreated lattice, so a modified layer can be strained. Energies have no zero-point, thermal or spin–orbit terms, and none is a barrier. Each slab's energy had a search for lower electronic states, spin-polarised ones included (a lighter one in HSE06). Each gas is the lowest of a few shapes, in each functional's own lowest spin, which needn't be the measured ground state.", "starting_surface": "H₁₂N₄₈Si₃₆, over 132.4 Å². The slab was cut from the bulk crystal, with six planes of Si. Its lowest layers are held at the bulk's places, and their cut bonds are capped with H. Its top was annealed with the learned potential PET-MAD-S 1.6, and r²SCAN+rVV10 then chose among several forms. This is the cleaved face, on which half of the threefold Si atoms have sunk towards a fourth N. It has states in the gap.", "search": "Basin hopping with short anneals, on the learned potentials PET-MAD-XS and PET-MAD-S (1.6), which have no spin, tried 36,466 structures, with the added atoms on the surface, in its bonds and beneath it. From the lowest, 200 more were tried on another learned potential. The lowest structures at a neighbouring coverage (after a further search) were also tried here, first on a learned potential. The surface's own atoms could move, but none was added or lost beyond the exchange, which fixes only the net composition. A structure didn't count if a molecule had come off, if two like added atoms had bonded, if one lay among the held atoms, or if it stood over 6 Å above the starting top. DFT calculated 18 of them and relaxed 2, with PET-MAD-S choosing the optimiser's steps. The lowest in this cell needn't be the real surface's form, nor one that it can reach.", "known_errors": "This surface's values haven't been checked against measurements. On elemental metals, r²SCAN+rVV10 overbound 14 measured adatoms by a mean 12% of their bonds (0.41 eV), and RPBE erred by 5%. Against nine measured enthalpies of reactions among main-group gases, the bare electronic energies were off by a mean 2% (0.16 eV) in r²SCAN+rVV10, 8% in RPBE, 5% in rev-vdW-DF2 and 2% in HSE06. Against four of tungsten's fluorides, which also lack spin–orbit coupling, r²SCAN+rVV10 overbound by a mean 7% (0.9 eV). Removal energies haven't been checked against measurements, and aren't etch rates. They can jump by several eV between coverages, with how well the hole heals. Of about 1,600 whose remaining atoms another calculation also reached, a fifth were over 10% lower with the rest in its lowest known form. RPBE's removal energies can be far below the others'. In one test each on Si, TiN and HfO₂, relaxing the slabs in RPBE at its own volume raised them by 1, 5 and 19% (up to 0.65 eV), which closed under a fifth of that difference. A second search, twice as hard and from another seed, ended over 0.05 eV a cell above or below the first in 3 of 78 plain overlayers, and in 33 of 76 rebuilt layers. Those 33 differed by a median 3% of the mean reaction energy (0.04 eV), and four by over 10%. On the same structures and one k-point, VASP differed from our DFT code by a mean 0.7% in both 173 reaction energies (0.01 eV) and 100 removal energies (0.03 eV). Lower structures can still have been missed. A rebuilt layer's shift of levels depends on the structure that its search ended in, which all the methods share. In 76 such layers a second search moved it by a mean 22% (0.24 eV) in r²SCAN+rVV10, and by up to 2 eV, with a change of sign. It moved 78 plain overlayers' shifts by a mean 4%, and seven of those by 0.05 to 0.5 eV.", "doubts": ["Some of these results are doubtful; see the notes after them."], "lowest_structure_in_r²SCAN+rVV10": "Back bonds broken in the cell, besides those of the atoms that were exchanged: 6. Added atoms that lie beneath a neighbour: 12. Atoms other than H, N, O, S and halogens that lie over 1.2 Å from the starting places that they best match: 12 Si (up to 2.1 Å). With so many moved, another matching of the atoms could give far fewer broken and new bonds. New bonds among the surface's own atoms: 12 Si–N.", "reaction_energies_eV (negative is downhill)": [{"reaction": "2 N(surface) + 3 H₂O(g) → 3 O(surface) + 2 NH₃(g)", "mean_from_the_starting_surface": {"r²SCAN+rVV10": -6.64, "RPBE": -5.89, "rev-vdW-DF2": -6.14, "HSE06": -6.36}, "methods_on_its_sign": "they agree", "mean_from_4_to_6_in_the_cell": {"r²SCAN+rVV10": -7.13, "RPBE": -6.18, "rev-vdW-DF2": -6.42, "HSE06": -6.85}}, {"reaction": "2 N(surface) + 3/2 O₂(g) → 3 O(surface) + N₂(g)", "mean_from_the_starting_surface": {"r²SCAN+rVV10": -12.1, "RPBE": -11.36, "rev-vdW-DF2": -11.73, "HSE06": -12.0}, "methods_on_its_sign": "they agree"}], "the_modified_layer": {"about": "All in r²SCAN+rVV10, as means over each group. For the surface's own atoms, two numbers are the values before and after the modification. Bonds are judged by distance. A back bond joins two of the starting surface's atoms, other than H and terminal groups, and counts as broken once it's 25% longer or another atom has gone into it. ICOHP (more negative for a stronger covalent bond, and not a bond energy) and the bond order ICOBI come from our DFT code's own, still provisional projection, and compare only between bonds of the same elements. Bader's charges are left out where their basins are in doubt. Löwdin's depend on the projection, and show only trends.", "added_atoms": [{"atoms": "12 O, bonded to 2 Si, with at least one of those over 0.6 Å above it", "height_over_those_Å": -0.09, "Bader_charge_e": -1.7, "Löwdin_charge_e": -0.83, "O–Si": {"length_Å": 1.619, "ICOHP_eV": -8.92, "ICOBI": 0.74}}, {"atoms": "6 O, bonded to 2 Si", "height_over_those_Å": 0.79, "Bader_charge_e": -1.67, "Löwdin_charge_e": -0.8, "O–Si": {"length_Å": 1.654, "ICOHP_eV": -8.74, "ICOBI": 0.76}}], "lowest_and_highest_added_atom_over_the_starting_top_Å": [-2.14, 1.7], "mean_distance_to_the_nearest_like_added_atom_Å": {"O": 2.7}, "the_surface's_atoms": [{"atoms": "18 Si, bonded to 1 O of the added atoms", "rise_Å": 0.16, "Bader_charge_e": [3.18, 3.25], "change_of_Löwdin_charge_e": 0.12, "back_bonds_an_atom": {"before": 4.0, "kept": 2.3, "lost_in_the_exchange": 1.7, "new": {"N": 0.7}}, "kept_back_bonds": {"to": "N", "length_Å": [1.712, 1.736], "ICOHP_eV": [-8.53, -8.17], "ICOBI": [0.856, 0.794]}}, {"atoms": "6 Si, bonded to 3 O of the added atoms", "rise_Å": 1.22, "Bader_charge_e": [3.12, 3.32], "change_of_Löwdin_charge_e": 0.24, "back_bonds_an_atom": {"before": 3.5, "kept": 1.0, "broken": 1.0, "lost_in_the_exchange": 1.5}, "kept_back_bonds": {"to": "N", "length_Å": [1.672, 1.728], "ICOHP_eV": [-9.02, -8.15], "ICOBI": [0.914, 0.788]}}], "broken_back_bonds_in_the_cell": 6}, "levels_eV": {"about": "The edges are the highest filled and lowest empty levels on the mesh, from the vacuum over the top face. The whole slab's are often states of its untreated back, so the upper half's take only levels with a third or more of their weight above about the starting slab's middle, and can jump by 1 eV or more as a level crosses that share. They are a thin slab's, which may be surface states, and aren't the bulk's ionisation energy or electron affinity.", "edges": {"r²SCAN+rVV10": {"before": {"whole_slab": [-5.14, -3.24], "upper_half": [-5.14, -3.24]}, "after": {"whole_slab": [-6.21, -1.52], "upper_half": [-6.98, -1.52]}}, "HSE06": {"before": {"whole_slab": [-5.7, -2.94], "upper_half": [-5.7, -2.94]}, "after": {"whole_slab": [-6.88, -1.35], "upper_half": [-7.65, -1.35]}}}, "rise_of_the_vacuum_level_over_the_held_atoms'_potential": {"r²SCAN+rVV10": -0.83, "RPBE": -0.78, "rev-vdW-DF2": -0.77, "HSE06": -0.84}}, "other_structures": {"others_that_r²SCAN+rVV10_relaxed_to_within_0.01_to_0.2_eV_a_cell": 0}, "structure": {"about": "Relaxed in r²SCAN+rVV10, in Cartesian Å, and without its 12 deepest atoms.", "cell": [[11.558, 0.0, 0.0], [-1.572, 11.451, 0.0], [0.0, 0.0, 26.0]], "added": ["O 3.51 7.33 10.08", "O 10.08 1.60 10.08", "O -0.86 11.14 10.08", "O 7.89 3.51 10.08", "O 1.33 9.24 10.08", "O 5.70 5.42 10.08", "O 5.99 3.54 8.30", "O 8.80 11.18 8.30", "O 8.18 1.63 8.30", "O -0.57 9.27 8.30", "O 3.80 5.45 8.30", "O 1.61 7.36 8.30", "O 4.94 8.93 6.24", "O 2.75 10.83 6.24", "O 9.31 5.11 6.24", "O 2.13 1.29 6.24", "O -0.06 3.20 6.24", "O 7.13 7.02 6.24"], "others": ["Si 2.46 8.33 9.29", "Si 4.65 6.42 9.29", "Si 0.27 10.24 9.29", "Si 6.84 4.51 9.29", "Si 9.03 2.60 9.29", "Si 11.21 0.69 9.29", "N 5.65 7.56 8.46", "N 3.46 9.47 8.46", "N 7.84 5.65 8.46", "N 10.02 3.75 8.46", "N 0.65 1.84 8.46", "N 1.27 11.38 8.46", "N 6.15 10.37 8.14", "N 8.34 8.46 8.14", "N 5.54 0.82 8.14", "N 10.53 6.55 8.14", "N 1.16 4.64 8.14", "N 3.35 2.73 8.14", "Si 5.03 9.06 7.85", "Si 7.22 7.15 7.85", "Si 2.84 10.97 7.85", "Si 9.41 5.25 7.85", "Si 0.04 3.34 7.85", "Si 2.22 1.43 7.85", "Si 7.19 0.51 7.68", "Si 7.80 10.05 7.68", "Si 5.00 2.42 7.68", "Si 9.99 8.14 7.68", "Si 0.62 6.24 7.68", "Si 2.81 4.33 7.68", "N 7.25 0.59 5.95", "N 7.86 10.13 5.95", "N 5.06 2.50 5.95", "N 10.05 8.23 5.95", "N 0.68 6.32 5.95", "N 2.87 4.41 5.95", "Si 6.14 1.52 5.00", "Si 6.75 11.06 5.00", "Si 3.95 3.42 5.00", "Si 8.94 9.15 5.00", "Si -0.43 7.24 5.00", "Si 1.76 5.33 5.00", "Si 2.61 10.73 4.63", "Si 4.80 8.82 4.63", "Si 2.00 1.19 4.63", "Si 6.99 6.91 4.63", "Si 9.18 5.00 4.63", "Si -0.19 3.10 4.63", "N 3.16 9.15 4.18", "N 5.35 7.24 4.18", "N 0.97 11.05 4.18", "N 7.54 5.33 4.18", "N 9.72 3.42 4.18", "N 0.35 1.51 4.18", "N 7.06 2.57 3.98", "N 9.25 0.66 3.98", "N 4.87 4.48 3.98", "N 9.86 10.21 3.98", "N 0.49 8.30 3.98", "N 2.68 6.39 3.98", "N 5.23 0.48 3.96", "N 5.85 10.02 3.96", "N 3.04 2.39 3.96", "N 8.04 8.11 3.96", "N 10.23 6.20 3.96", "N 0.86 4.29 3.96", "Si 8.68 2.23 3.48", "Si 10.87 0.32 3.48", "Si 6.49 4.13 3.48", "Si -0.07 9.86 3.48", "Si 2.12 7.95 3.48", "Si 4.31 6.04 3.48"]}, "notes_on_the_results": {"doubts": ["An added atom is bonded to a held one, so the slab is thin for this layer."]}, "run_times": ["r²SCAN+rVV10 relaxation of the starting surface in our DFT code, with other functionals' single points (96 atoms): 328 s on 16 vCPUs (AMD EPYC).", "r²SCAN+rVV10 relaxations of a gas in our DFT code, with other functionals' single points, 4 runs (2 to 4 atoms): 56 to 800 s each on 8 vCPUs (AMD EPYC).", "relaxations with the treatment undone, on the learned potential PET-MAD-S (1.6): 167 s on 16 vCPUs (Intel Xeon).", "HSE06 single points in our DFT code, from r²SCAN+rVV10's states, 2 runs (96 to 102 atoms): 635 to 869 s each on 32 vCPUs (Intel Xeon).", "basin hopping on the learned potentials PET-MAD-XS and PET-MAD-S (1.6), 3 runs (102 atoms): 2,707 to 4,854 s each on 16 vCPUs (AMD EPYC, Intel Xeon).", "random changes to structures, with no calculation: 9 s on 4 vCPUs (Intel Xeon).", "relaxations with a learned potential, and not DFT, 2 runs (102 atoms): 2 to 20 s each on one shared H100.", "r²SCAN+rVV10 relaxations of a coverage's candidates in our DFT code, with other functionals' single points (102 atoms): 1,277 s on 16 vCPUs (Intel Xeon)."]}